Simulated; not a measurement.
{"formula": "KAl3(SO4)2(OH)6", "space_group": "R-3m", "property": "the elastic constants, and the bulk, shear and Young's moduli", "method": {"name": "small strains, starting from the crystal as relaxed in BEEF-vdW", "program": "VASP 6.6.1", "run_in": "BEEF-vdW", "as_run": ["VASP strained the relaxed crystal, in BEEF-vdW."], "by_quantity": ["bulk modulus: BEEF-vdW, Hill's mean"], "in_general": "The cell is strained slightly along each independent direction, its atoms are relaxed, and the elastic constants are read from the stresses, in the ground state's own method and magnetic order. The moduli are Hill's means for a dense polycrystal at 0 K. They say how a perfect crystal gives at first, and nothing of when it yields or breaks. Our DFT code, VASP or ABINIT gives the forces and stresses, and our own scripts fit the constants to them. Outside our DFT code they also relax the atoms, and they correct VASP's stress for its cutoff."}, "notes": ["VASP strained the relaxed crystal, in BEEF-vdW."], "caution": "Some of these results are doubtful; see the notes after them.", "values": {"bulk_modulus_in_GPa": 49, "shear_modulus_in_GPa": 42, "Young's_modulus_in_GPa": 98}, "structure": {"cell": {"a": 7.089, "c": 17.988}, "sites": [["K", "3a", 0, 0, 0], ["Al", "9d", 0.5, 0, 0.5], ["H", "18h", 0.1397, 0.8603, 0.5536], ["S", "6c", 0, 0, 0.2994], ["O", "6c", 0, 0, 0.3805], ["O", "18h", 0.1146, 0.8854, 0.7295], ["O", "18h", 0.126, 0.874, 0.1406]], "relaxed_in": "BEEF-vdW", "starting_structure": "a measured one from the Crystallography Open Database"}, "notes_on_the_results": {"notes": ["Elastic constants in GPa (atoms relaxed under strains of about 1%, x along a and y in the plane of a and b): C₁₁ = 163, C₁₂ = 41.3, C₁₃ = 17.2, C₃₃ = 49.4, C₄₄ = 33.4, C₁₄ = 1.6.", "A polycrystal, by Hill's mean: bulk modulus 49.5 GPa, shear modulus 42.0 GPa, Young's modulus 98.2 GPa, Poisson's ratio 0.17. The crystal is so anisotropic that the mean is only a rough guide, since Reuss's and Voigt's bounds put the bulk modulus between 40.5 and 58.5 GPa."]}, "run_times": {"this_calculation": ["The learned potential PET-OMat, finite-difference Hessian to precondition DFT's relaxation, 5 runs (26 atoms): 10 to 14 s each on 4 vCPUs (AMD EPYC), summing to 62 s.", "VASP, BEEF-vdW relaxation in a fixed cell for the elastic constants, 5 runs (26 atoms, 4×4×4 k-mesh): from 74 s (1 step) to 11 min (7 steps) on 32 vCPUs, summing to 29 min.", "Together these used 16 vCPU-hours."]}}